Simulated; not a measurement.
{"formula": "NaCaMnCl5", "space_group": "C2/c", "property": "relaxed structure and formation energy", "method": {"name": "r²SCAN+U+rVV10 (U = 1.7 eV on Mn)", "program": "dft", "known_error": "On oxides and halides with a U in our tests, it missed measured formation enthalpies by 0.03 eV per atom and volumes by 2% on average. Its competing phases and elements may have used any of our builds. Put on one zero, their energies agreed within 0.13 meV per atom in nine of ten, but about one magnetic run in fifty ended in another state."}, "notes": ["A learned potential took the relaxation's first steps, and DFT finished it. No distortion of lower symmetry was looked for, except any that an order of spins or orbitals brings, so the crystal may be unstable against one.", "The hull is built from a list of measured and predicted phases of these elements, in the same method. Most of those were relaxed by a learned potential and then loosely by DFT, which in a few left the potential's cell as it was.", "The energies of the metals with a U, and of O₂, F₂ and Cl₂, each have a shift that is fitted to measured formation enthalpies.", "A label such as Cl1 counts that element's sites, in the structure's order.", "The formation energy is relative to bcc Na, fcc Ca, Mn's fitted energy and Cl₂'s fitted energy.", "Our list of phases has no other structure of this formula, so none was compared.", "Its gap is called direct or indirect in the zone of the magnetic cell, which is twice as large as the crystal's primitive cell and folds its bands.", "In our tests on five chlorides and bromides, the gap in r²SCAN with a U was up to 1.5 eV too narrow.", "r²SCAN+U+rVV10 can choose the wrong magnetic order, or give one to a crystal that really has none."], "caution": "Some of these results are doubtful; see the notes after them.", "structure": {"cell": {"a": 8.533, "b": 11.556, "c": 9.504, "beta": 112.45}, "sites": [["Na", "4e", 0, 0.3486, 0.25], ["Ca", "4a", 0, 0, 0], ["Mn", "4e", 0, 0.6812, 0.25], ["Cl", "4e", 0, 0.1063, 0.25], ["Cl", "8f", 0.1508, 0.1981, 0.6453], ["Cl", "8f", 0.1682, 0.4441, 0.947]], "relaxed_in": "r²SCAN+U+rVV10 (U = 1.7 eV on Mn)", "before_relaxation": {"source": "a calculated one from the Alexandria database", "space_group": "C2/c", "cell": {"a": 8.762, "b": 11.631, "c": 9.838, "beta": 113.45}, "sites": [["Na", "4e", 0, 0.342, 0.25], ["Ca", "4a", 0, 0, 0], ["Mn", "4e", 0, 0.6787, 0.25], ["Cl", "4e", 0, 0.1008, 0.25], ["Cl", "8f", 0.1394, 0.2028, 0.6422], ["Cl", "8f", 0.1671, 0.45, 0.9347]]}}, "values": {"formation_energy_eV_per_atom": -2.089, "energy_above_hull_meV_per_atom": 73, "band_gap_eV": 4.98, "gap_is_direct": true, "least_direct_gap_eV": 4.98, "density_g_per_cm3": 2.26, "volume_Å3_per_atom": 27.07, "magnetic_order": "antiferromagnetic", "kind_of_order_is_decided_in_this_method": false, "net_moment_μB_per_formula_unit": 0.0, "dimensions_of_bonding": 3, "is_polar": false, "nearest_neighbours_Å": {"Mn–Cl": 2.36, "Ca–Cl": 2.67, "Na–Cl": 2.8}, "neighbours": {"Na": "5 Cl (1 at 2.80, 2 at 2.81 and 2 at 3.04 Å)", "Ca": "6 Cl (2 at 2.67, 2 at 2.73 and 2 at 2.76 Å) [CaCl₆ octahedron, angles 81 to 99°]", "Mn": "4 Cl (2 at 2.36 and 2 at 2.37 Å) [MnCl₄ tetrahedron, angles 105 to 116°]", "Cl1": "2 Ca at 2.67 Å and 1 Na at 2.80 Å", "Cl2": "1 Mn at 2.36 Å, 1 Ca at 2.73 Å and 1 Na at 2.81 Å", "Cl3": "1 Mn at 2.37 Å, 1 Ca at 2.76 Å and 1 Na at 3.04 Å"}, "shortest_distances_of_other_pairs_Å": {"Na–Mn": 3.84}, "lowest_mixture_of_other_formulas": [{"formula": "CaCl2", "space_group": "Pbca", "share_of_atoms": 0.375, "formation_energy_eV_per_atom": -2.734, "structure_is_by_analogy": true}, {"formula": "MnCl2", "space_group": "R-3m", "share_of_atoms": 0.312, "formation_energy_eV_per_atom": -1.635, "structure_is_from": "the Materials Project"}, {"formula": "Na6MnCl8", "space_group": "Fm-3m", "share_of_atoms": 0.312, "formation_energy_eV_per_atom": -2.003, "structure_is_from": "the Materials Project"}], "energy_above_that_mixture_meV_per_atom": 73}, "notes_on_the_results": {"notes": ["The lowest orders that were compared lie within 1 meV per magnetic atom of each other, so in this method the crystal would order only below about 10 K, if at all, unless other pairs of spins couple more strongly.", "Through its 5 Cl, Na shares edges with 2 Ca and 1 Mn, and corners with 2 Ca and 2 Mn. Through its 6 Cl, Ca shares edges with 2 Na, and corners with 2 Na, 2 Ca (Ca–Cl–Ca 125°) and 4 Mn. Through its 4 Cl, Mn shares an edge with 1 Na, and corners with 2 Na and 4 Ca.", "The CaCl₂ in the mixture lies 10 meV per atom below a measured form, which is in space group Pnnm (COD 1011280).", "The magnetic order is undecided, since the lowest states are too close to rank with confidence.", "The gap depends on the order: in r²SCAN+U+rVV10 and on the same k-points, another state, with a net moment of 5.0 μB per formula unit, has a gap that is 0.22 eV narrower.", "Occupations of the d shells' natural orbitals, out of 1 for each spin, with U = 1.7 eV on Mn: Mn, majority 1.00 × 2, 0.99 × 3 and minority 0.08, 0.07 × 2, 0.04, 0.03."]}, "run_times": {"relaxation_and_ground_state": ["The learned potential PET-OMat, first guess at the structure, which DFT may not use (16 atoms): 8 s on 4 vCPUs (Intel Xeon).", "r²SCAN+U+rVV10 single point, 18 runs (spin-polarised): from 5 s (32 atoms, 12 k-points, light settings) to 84 s (32 atoms, 48 k-points) on 16 vCPUs, summing to 6.0 min.", "r²SCAN+U+rVV10 relaxation (16 atoms, 24 k-points, spin-polarised, 5 steps): 15 s on 16 vCPUs (Intel Xeon).", "r²SCAN+U+rVV10 single point with band energies, 2 runs (32 atoms, 48 k-points, spin-polarised): 16 s (bands at 5 k-points) and 44 s (bands at 55 k-points) on 16 vCPUs (AMD EPYC).", "Together these used 1.9 vCPU-hours."]}}